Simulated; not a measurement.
{"formula": "ScInAl2", "space_group": "P4/mmm", "property": "relaxed structure and formation energy", "method": {"name": "r²SCAN", "program": "dft", "known_error": "On alloys and other crystals with few anions or none in our tests, it missed measured formation enthalpies by 0.05 eV per atom and volumes by 1.5% on average. Its competing phases and elements may have used any of our builds. Put on one zero, their energies agreed within 0.13 meV per atom in nine of ten, but about one magnetic run in fifty ended in another state."}, "notes": ["A learned potential took the relaxation's first steps, and DFT finished it. No distortion of lower symmetry was looked for, except any that an order of spins or orbitals brings, so the crystal may be unstable against one.", "The hull is built from a list of measured and predicted phases of these elements, in the same method. Most of those were relaxed by a learned potential and then loosely by DFT, which in a few left the potential's cell as it was.", "In our tests the cohesive energies of 22 transition metals missed by 0.4 eV per atom on average, and a compound carries its elements' errors in proportion.", "The states at the Fermi level are averaged over about 0.1 eV.", "The formation energy is relative to hcp Sc (ferromagnetic in r²SCAN, unlike the real metal; the moments lower that metal by about 40 meV per Sc atom), tetragonal In and fcc Al.", "Our list of phases has no other structure of this formula, so none was compared."], "values": {"formation_energy_eV_per_atom": -0.397, "energy_above_hull_meV_per_atom": 55, "cohesive_energy_eV_per_atom": 3.8, "band_gap_eV": 0.0, "states_at_fermi_level_per_eV_per_atom": 0.33, "unenhanced_sommerfeld_coefficient_mJ_per_K2_per_mol_of_atoms": 0.77, "density_g_per_cm3": 4.72, "volume_Å3_per_atom": 18.79, "magnetic_order": "none", "dimensions_of_bonding": 3, "is_polar": false, "nearest_neighbours_Å": {"In–Al": 2.98, "Sc–Al": 2.98}, "neighbours": {"Sc": "8 Al at 2.98 Å and 4 In at 2.99 Å [cuboctahedron]", "In": "8 Al at 2.98 Å and 4 Sc at 2.99 Å [cuboctahedron]", "Al": "4 Sc at 2.98 Å, 4 In at 2.98 Å and 4 Al at 2.99 Å [cuboctahedron]"}, "lowest_mixture_of_other_formulas": [{"formula": "ScAl3", "space_group": "Pm-3m", "share_of_atoms": 0.667, "formation_energy_eV_per_atom": -0.481, "structure_is_from": "the Materials Project"}, {"formula": "ScIn3", "space_group": "Pm-3m", "share_of_atoms": 0.333, "formation_energy_eV_per_atom": -0.396, "structure_is_from": "the Materials Project"}], "energy_above_that_mixture_meV_per_atom": 55}, "structure": {"cell": {"a": 4.233, "c": 4.194}, "sites": [["Sc", "1a", 0, 0, 0], ["In", "1c", 0.5, 0.5, 0], ["Al", "2e", 0, 0.5, 0.5]], "relaxed_in": "r²SCAN", "before_relaxation": {"source": "a calculated one from the Alexandria database", "space_group": "P4/mmm", "cell": {"a": 4.275, "c": 4.192}, "sites": [["Sc", "1a", 0, 0, 0], ["In", "1c", 0.5, 0.5, 0], ["Al", "2e", 0, 0.5, 0.5]]}}, "notes_on_the_results": {"notes": ["No lower state came from starting with parallel or opposed spins."]}, "run_times": {"relaxation_and_ground_state": ["The learned potential PET-MAD, first guess at the structure, which DFT may not use (4 atoms): 11 s on 4 vCPUs (AMD EPYC).", "r²SCAN single point, 9 runs: from 5 s (4 atoms, 128 k-points, spin-polarised) to 10 s (8 atoms, 216 k-points, spin-polarised, light settings) on 4 vCPUs, summing to 70 s.", "r²SCAN relaxation (4 atoms, 490 k-points, 5 steps): 9 s on 4 vCPUs (AMD EPYC).", "r²SCAN relaxation (4 atoms, 2,662 k-points, 4 steps): 7 s on 16 vCPUs (AMD EPYC).", "r²SCAN single point with band energies (4 atoms, 588 k-points, bands at 270 k-points): 8 s on 4 vCPUs (Intel Xeon).", "Together these used 8.4 vCPU-minutes."]}}